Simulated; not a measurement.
{"formula": "SrAg2(CO3)2", "space_group": "P-3", "property": "electronic permittivity and Born charges", "method": {"name": "HSE06 perturbation theory, with the ions held, on the structure from r²SCAN+rVV10", "program": "dft", "known_error": "In our tests of HSE06 on 19 crystals without moments, the electronic permittivity was typically 2% from the measured one, and at worst 35% too low."}, "notes": ["The indices and the reflectance, at normal incidence, hold well below the gap and above the vibrations, and the polarisability is by Clausius and Mossotti's relation. A single permittivity is a mean over directions, and the single index and the reflectance follow from the mean electronic permittivity. The principal indices are listed lowest first, and the birefringence is their spread.", "Tensors have x along a and y in the plane of a and b, and a Born tensor is that of the atom at its site's listed position, with a row for each direction of the field.", "The structure's stability wasn't tested in HSE06.", "The remaining notes are on the crystal's structure and ground state.", "r²SCAN+rVV10 puts Cu's and Ag's filled d levels too high, so such a compound's gap is typically 0.8 to 1.5 eV too narrow, and can close."], "structure": {"cell": {"a": 5.446, "c": 5.938}, "sites": [["Ag", "2d", "1/3", "2/3", 0.2873], ["Sr", "1a", 0, 0, 0], ["C", "2d", "1/3", "2/3", 0.7571], ["O", "6g", 0.118, 0.4136, 0.7572]], "relaxed_in": "r²SCAN+rVV10", "starting_structure": "a calculated one from the Alexandria database"}, "values": {"electronic_permittivity": 2.88, "refractive_index": 1.7, "principal_refractive_indices": [1.6, 1.743, 1.743], "birefringence": 0.143, "reflectance_below_the_gap": 0.067, "electronic_polarisability_Å3_per_formula_unit": 14.0, "electronic_permittivity_tensor": [[3.04, 0, 0], [0, 3.04, 0], [0, 0, 2.56]], "born_charges_e": [{"site": "Ag", "mean": 1.25, "tensor": [[1.44, -0.13, 0], [0.13, 1.44, 0], [0, 0, 0.86]]}, {"site": "Sr", "mean": 2.65, "tensor": [[2.8, 0.17, 0], [-0.17, 2.8, 0], [0, 0, 2.35]]}, {"site": "C", "mean": 2.34, "tensor": [[3.17, 0.51, 0], [-0.51, 3.17, 0], [0, 0, 0.67]]}, {"site": "O", "mean": -1.64, "tensor": [[-1.56, -0.74, -0.04], [-0.43, -2.45, 0.26], [-0.08, 0.18, -0.9]]}]}, "ground_state": {"method": "r²SCAN+rVV10", "program": "dft", "energy_above_hull_meV_per_atom": 102, "magnetic_order": "none"}, "run_times": {"this_property": ["HSE06 single point (11 atoms, 18 k-points): 13 s on 16 vCPUs (Intel Xeon).", "HSE06 DFPT permittivity and Born charges with their ground state (11 atoms, 18 k-points, further k-points of its own for the field's response): 37 s on 16 vCPUs (Intel Xeon).", "Together these used 13 vCPU-minutes."]}}